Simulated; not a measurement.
{"formula": "Sr2NiRh3As4", "space_group": "P-4m2", "property": "plasma frequency and Fermi velocity", "method": {"name": "r²SCAN", "program": "The DFT code and BoltzTraP2 26.3.1", "known_error": "In our tests on 28 metals, its plasma frequencies missed the measured ones by 13% in the median and were mostly too high, most of all in the magnets Fe and FeSn, at 1.7 and 2.6 times the measured."}, "notes": ["BoltzTraP2 interpolated the bands from 720 irreducible k-points. The sums over the Fermi surface are at 300 K, without spin–orbit coupling. The plasma frequency is Drude's, unscreened. All electrons are taken to have one mean free path λ, which isn't calculated. Correlations that make electrons heavier are left out."], "values": {"plasma_frequency_eV": 4.18, "rms_fermi_velocity_1e5_m_per_s": 4.47, "resistivity_times_mean_free_path_1e-16_ohm_m2": 13.4, "lowest_plasma_frequency_eV": 2.62, "highest_plasma_frequency_eV": 4.77, "resistivity_times_mean_free_path_along_best_axis_1e-16_ohm_m2": 10.2, "resistivity_times_mean_free_path_along_worst_axis_1e-16_ohm_m2": 36.1}, "structure": {"cell": {"a": 4.369, "c": 9.74}, "sites": [["Sr", "2g", 0, 0.5, 0.2524], ["Ni", "1a", 0, 0, 0], ["Rh", "1b", 0.5, 0.5, 0], ["Rh", "2g", 0, 0.5, 0.6178], ["As", "1c", 0.5, 0.5, 0.5], ["As", "1d", 0, 0, 0.5], ["As", "2g", 0, 0.5, 0.8776]], "relaxed_in": "r²SCAN", "starting_structure": "a calculated one from the Alexandria database"}, "ground_state": {"method": "r²SCAN", "program": "dft", "energy_above_hull_meV_per_atom": 69, "magnetic_order": "none"}, "notes_on_the_results": {"notes": ["The plasma frequency is 4.77 eV in the ab plane and 2.62 along c, with a root mean square of 4.18. On their own k-mesh, these sums have 0.62 states per eV and atom at the Fermi level.", "The resistivity times λ is 10.2 × 10⁻¹⁶ Ω m² in the ab plane and 36.1 along c, with a harmonic mean of 13.4."]}, "run_times": {"this_property": ["r²SCAN single point with band energies (10 atoms, 256 k-points, bands at 50 k-points): 35 s on 4 vCPUs (AMD EPYC).", "r²SCAN single point with band energies, 6 runs (10 atoms, 256 k-points): from 13 s (bands at 126 k-points) to 39 s (bands at 320 k-points) on 16 vCPUs (AMD EPYC), summing to 3.0 min.", "BoltzTraP2, band interpolation and Boltzmann transport, 4 runs (10 atoms): from 4 s (7 bands, 50 irreducible k-points) to 7 s (8 bands, 720 irreducible k-points) on 4 vCPUs (Intel Xeon), summing to 19 s.", "Together these used 52 vCPU-minutes."]}}